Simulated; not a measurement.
{"formula": "CuPdTe2", "space_group": "C2/m", "property": "Bader charges", "method": {"name": "r²SCAN, with Bader's analysis of the density", "program": "our DFT code", "known_error": "In our tests on over 100 crystals, our DFT code's and VASP's mean charges of an element differed by 0.01 e in the median, and by about 0.3 e at most, in perchlorates, where our DFT code's match a calculation with all the electrons."}, "notes": ["Sites are numbered by element in the order of the structure's list, and are given only where an element's atoms differ by 0.05 e or more.", "A Bader charge is not an oxidation state: in a salt it's usually smaller, and in an alloy it also counts how the atoms share the space.", "Our own script averages the atoms' charges, and gives any maximum of the density on a bond between two like atoms of a non-metal or metalloid to those atoms.", "Electrons between the atoms, as in an electride, count as an atom's unless the density has a maximum there.", "The values leave out spin–orbit coupling."], "values": {"mean_charges_e": {"Cu": 0.27, "Pd": -0.15, "Te": -0.06}, "charges_of_unlike_sites_e": {"Te1": -0.02, "Te2": -0.09}, "mean_basin_volumes_Å3": {"Cu": 13.3, "Pd": 18.8, "Te": 29.3}}, "structure": {"cell": {"a": 12.867, "b": 4.055, "c": 7.786, "beta": 116.75}, "sites": [["Cu", "4i", 0.1221, 0, 0.7784], ["Pd", "2a", 0, 0, 0], ["Pd", "2d", 0, 0.5, 0.5], ["Te", "4i", 0.1059, 0, 0.4152], ["Te", "4i", 0.348, 0, 0.9666]], "relaxed_in": "r²SCAN", "starting_structure": "a calculated one from the Alexandria database"}, "ground_state": {"method": "r²SCAN", "program": "our DFT code", "energy_above_hull_meV_per_atom": 59, "magnetic_order": "none"}, "run_times": {"this_property": ["Our DFT code, r²SCAN single point with Bader charges (8 atoms, 525 k-points): 18 s on 16 vCPUs (AMD EPYC)."]}}